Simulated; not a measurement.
{"material": "amorphous SiO₂/largely crystalline HfO₂ with an oxide layer of 75% Tb and 25% P", "family": "dipole layers between amorphous silica and largely crystalline hafnia", "design": {"dopant": "Tb", "codopant": "P", "share": 25}, "added_cations_1e14_per_cm2": {"P": 1.81, "Tb": 5.44}, "method": "Learned potentials made this structure. NEP89 quenched the two films, and PET-MAD relaxed them, and then, with every mass set to 25 u, melted the middle of the stack at 5000 K, held it at 3200 K for 4.5 ps, cooled it to 1400 K in 9 ps and then to 100 K, and relaxed it. r²SCAN in our DFT code at 500 eV (PAW, Γ point, dipole correction) then relaxed it for up to 12 steps, towards 0.12 eV/Å. Atoms tagged 0 stayed where the potentials put them, and those tagged 2 moved as one body. The undoped stacks' and crystalline oxides' values were calculated beforehand in our DFT code, with the same PAW files. A threshold shift is the vacuum step of a blank, which is the same stack with a layer of HfO₂, less this stack's. The learned potential is poor for open 4f shells, so it melted Y in place of Tb, and only the DFT relaxation tells the two apart. There Tb is trivalent, with its 4f electrons held in the core, so their levels are left out of the gap. In trials with P alone, no chain of bonds joined the silica to the hafnia in 3 of 16 cells. The shift of such a cell is that of two separate faces with the oxide between them, and not of a bonded gate stack.", "check_against_measurements": "This method missed its check: for six elements, differences between mean shifts were 0.32 V off, where 0.25 was allowed and predicting no change gives 0.44. That supports a large change's direction, and not its size. The other quantities are unchecked. No measured shift was compared for P. No measured shift was compared for Tb.", "limits": "There is no silicon channel, gate metal or fixed charge, and the layer was put at the interface by hand. The potentials have no explicit long-range electrostatics. PET-MAD's energies favour large dipoles more than r²SCAN's do, so it probably exaggerates differences between layers. The slab's free faces can set its gap. The melt's height is fixed by an assumed volume for each oxide, which the added thickness mostly repeats.", "note": "This is one small glass. Its step scatters from glass to glass by 0.6 to 1.2 V, depending on the layer, so only the mean of many is a prediction. A state's shares are as our DFT code divides it among the atoms, and another division would give other shares.", "caution": "Some of these results are doubtful; see the notes after them.", "zero_of_the_shifts": "The blank only adds HfO₂ to HfO₂, which should shift nothing, yet its vacuum step lies 0.26 ± 0.05 V from that of the stack with no layer, for an unknown cause. So the zero of these shifts is unsure by about that much, and those from the blank were mostly more negative than the measured ones.", "threshold_shift_of_all_cells_V": {"mean": -0.314, "standard_error": 0.079, "cells": 126, "mean_from_the_stack_with_no_layer": -0.048}, "r2SCAN": {"vacuum_step_hafnia_less_silica_eV": -2.389, "slab_gap_eV": 2.902, "highest_filled_state_shares": {"O": 0.93, "Si": 0.01, "Hf": 0.0, "Tb": 0.06, "P": 0.0}, "lowest_empty_state_shares": {"O": 0.39, "Si": 0.0, "Hf": 0.61, "Tb": 0.0, "P": 0.0}, "threshold_shift_V": 0.567, "largest_force_left_eV_per_angstrom": 0.352, "dopants": {"P": {"effective_coordination_number": 3.93, "oxygen_bond_angstrom": 1.54, "share_of_its_oxygens_on_Si": 0.0, "share_of_its_oxygens_on_Hf": 0.62}, "Tb": {"effective_coordination_number": 4.61, "oxygen_bond_angstrom": 2.237, "share_of_its_oxygens_on_Si": 0.58, "share_of_its_oxygens_on_Hf": 0.25}}, "Si_O_Si_bridges": 41, "oxygens_on_one_Si": 14, "O_O_bonds": 0}, "structure_from_the_learned_potentials": {"cell_angstrom": [10.5, 10.5, 30.0], "elements": "O O Si O O O O O O Si Si Si Si O O Si O Si O O O Si Si O O Si O O Si O O O O Si O Si Si O O Si O O O O O O O O Si O O O Si O O O O Si Si Si Si O Si Si O O O O O Si O O Hf O O Hf O Hf Hf O O O Hf Hf O O Hf O Hf O Hf O O O Hf O Hf O O O O O Hf O O O O O O O O O O O O O O O O Hf O O Hf Hf O O O Hf O O Hf Hf O O O Hf O O Hf Hf O Hf Hf Hf O O O O O Tb P O O O O Tb Tb P O O Tb O O Tb O Tb", "tags": "1100100101001000111011101110101010011110011010010110010101100001001110102121212121212111222222121111122122221112111121111112112222112222122121221111111111111111111111", "positions_angstrom": [[3.131, 8.209, 17.44], [4.638, 7.922, 10.096], [0.344, 5.976, 6.404], [9.718, 9.804, 5.592], [4.867, 2.396, 10.54], [4.152, 6.838, 8.09], [7.251, 0.693, 5.476], [10.09, 6.136, 11.137], [0.529, 8.757, 7.711], [7.429, 0.345, 11.4], [0.458, 9.596, 9.083], [3.5, 6.407, 6.664], [6.456, 6.601, 12.974], [6.832, 5.11, 6.954], [0.654, 3.058, 8.135], [5.507, 4.121, 6.822], [6.866, 10.316, 9.96], [9.187, 0.744, 17.19], [8.033, 5.46, 9.432], [6.113, 8.684, 8.096], [2.742, 2.6, 9.304], [4.137, 3.439, 9.566], [8.676, 5.39, 10.944], [4.323, 5.068, 6.207], [0.94, 8.261, 12.461], [2.188, 8.557, 11.476], [6.453, 7.969, 13.796], [5.189, 3.599, 8.33], [1.178, 2.093, 9.268], [5.562, 2.706, 5.95], [7.724, 6.42, 11.883], [8.28, 10.356, 7.68], [6.145, 0.935, 12.245], [6.818, 10.139, 8.363], [4.544, 0.043, 5.56], [5.012, 2.089, 12.101], [5.893, 3.954, 14.125], [5.419, 3.555, 12.655], [9.71, 9.17, 9.975], [5.759, 1.071, 6.113], [3.595, 9.379, 7.711], [5.116, 6.359, 12.093], [3.977, 4.981, 10.155], [9.48, 6.137, 7.333], [6.649, 5.372, 14.035], [8.721, 3.647, 7.684], [3.735, 7.748, 5.702], [1.792, 9.195, 10.027], [0.486, 8.895, 6.077], [0.495, 2.42, 10.69], [5.871, 2.335, 17.075], [1.92, 6.02, 6.881], [4.563, 8.34, 8.515], [8.518, 1.486, 11.039], [1.916, 9.595, 5.632], [3.374, 9.295, 12.215], [0.292, 7.362, 5.507], [4.181, 6.487, 10.793], [6.781, 1.677, 15.816], [8.717, 0.44, 6.208], [3.476, 9.358, 6.082], [0.119, 4.393, 5.925], [10.071, 3.192, 6.919], [9.653, 2.444, 11.663], [9.642, 1.796, 6.207], [0.574, 0.648, 8.707], [2.661, 6.915, 11.25], [3.802, 1.477, 12.966], [8.895, 3.917, 11.567], [8.234, 5.179, 7.821], [8.036, 9.756, 12.371], [5.866, 0.78, 7.71], [6.623, 5.858, 22.997], [9.234, 9.908, 16.288], [4.875, 6.971, 22.706], [6.562, 6.939, 18.828], [6.622, 4.485, 24.469], [5.096, 4.338, 20.424], [1.376, 3.194, 24.097], [6.611, 0.396, 20.79], [3.125, 4.485, 24.468], [6.91, 3.114, 20.216], [8.375, 8.444, 24.093], [3.001, 1.499, 18.903], [1.377, 9.699, 22.51], [2.449, 0.174, 15.006], [8.476, 4.426, 20.441], [1.919, 10.316, 18.605], [3.123, 5.858, 22.994], [3.124, 9.735, 24.469], [10.124, 0.611, 22.993], [10.124, 4.487, 24.47], [3.125, 2.044, 24.524], [6.625, 7.294, 24.522], [1.28, 9.662, 20.364], [1.376, 4.449, 22.513], [9.788, 6.83, 18.305], [10.025, 8.548, 19.561], [3.221, 5.312, 20.588], [2.928, 2.72, 17.305], [4.902, 0.208, 18.815], [8.373, 4.449, 22.514], [8.375, 3.194, 24.096], [6.93, 8.443, 20.197], [10.125, 2.046, 24.521], [3.124, 7.294, 24.519], [4.875, 1.722, 22.706], [10.125, 7.297, 24.521], [8.238, 5.638, 18.876], [4.71, 7.662, 19.579], [8.24, 0.477, 18.636], [8.373, 9.699, 22.509], [9.958, 3.315, 19.913], [4.659, 2.722, 19.305], [3.183, 0.138, 20.84], [2.095, 2.654, 20.125], [8.374, 6.973, 22.705], [1.134, 5.74, 18.788], [6.575, 5.682, 20.856], [4.429, 3.913, 17.103], [8.024, 7.848, 17.749], [5.305, 5.177, 18.583], [6.407, 1.574, 19.025], [6.624, 0.608, 22.996], [10.125, 0.292, 20.914], [10.068, 5.698, 20.94], [10.124, 9.737, 24.462], [1.376, 8.444, 24.093], [4.874, 9.696, 22.512], [1.376, 1.726, 22.706], [8.51, 9.725, 20.281], [1.098, 4.336, 20.334], [4.875, 4.447, 22.511], [6.625, 2.044, 24.522], [6.625, 9.735, 24.468], [4.875, 8.442, 24.095], [2.168, 7.942, 20.285], [8.374, 1.725, 22.705], [3.124, 0.608, 22.997], [2.944, 6.742, 19.024], [1.374, 6.974, 22.704], [4.988, 9.477, 20.4], [10.124, 5.859, 22.997], [4.875, 3.193, 24.095], [6.822, 2.719, 14.604], [2.1, 3.979, 13.029], [0.193, 1.185, 17.344], [3.584, 5.939, 16.896], [9.535, 5.79, 16.51], [9.374, 8.249, 11.843], [10.24, 6.761, 15.54], [6.306, 0.168, 15.467], [10.231, 2.056, 13.094], [5.573, 7.516, 16.924], [3.888, 7.86, 15.071], [7.489, 8.649, 15.651], [4.283, 9.93, 13.961], [4.059, 7.397, 16.483], [0.377, 7.726, 16.652], [4.694, 4.047, 15.199], [1.254, 5.773, 12.605], [9.243, 7.545, 14.671], [0.812, 6.118, 14.711], [1.198, 9.872, 16.523], [8.224, 1.846, 16.524], [1.806, 2.082, 13.723]]}, "structure_after_r2SCAN": {"cell_angstrom": [10.5, 10.5, 30.0], "elements": "O O Si O O O O O O Si Si Si Si O O Si O Si O O O Si Si O O Si O O Si O O O O Si O Si Si O O Si O O O O O O O O Si O O O Si O O O O Si Si Si Si O Si Si O O O O O Si O O Hf O O Hf O Hf Hf O O O Hf Hf O O Hf O Hf O Hf O O O Hf O Hf O O O O O Hf O O O O O O O O O O O O O O O O Hf O O Hf Hf O O O Hf O O Hf Hf O O O Hf O O Hf Hf O Hf Hf Hf O O O O O Tb P O O O O Tb Tb P O O Tb O O Tb O Tb", "tags": "1100100101001000111011101110101010011110011010010110010101100001001110102121212121212111222222121111122122221112111121111112112222112222122121221111111111111111111111", "positions_angstrom": [[2.705, 8.036, 16.959], [4.648, 7.923, 10.088], [0.344, 5.976, 6.404], [9.718, 9.804, 5.592], [4.799, 2.303, 10.465], [4.152, 6.838, 8.09], [7.251, 0.693, 5.476], [10.064, 6.244, 10.935], [0.529, 8.757, 7.711], [7.428, 0.377, 11.451], [0.458, 9.596, 9.083], [3.5, 6.407, 6.664], [6.409, 6.715, 12.792], [6.832, 5.11, 6.954], [0.654, 3.058, 8.135], [5.507, 4.121, 6.822], [6.945, 10.335, 9.978], [9.201, 0.884, 16.963], [7.963, 5.437, 9.41], [6.113, 8.684, 8.096], [2.703, 2.58, 9.295], [4.097, 3.405, 9.526], [8.661, 5.469, 10.879], [4.323, 5.068, 6.207], [0.965, 8.253, 12.461], [2.184, 8.563, 11.439], [6.237, 8.102, 13.575], [5.189, 3.599, 8.33], [1.14, 2.092, 9.275], [5.562, 2.706, 5.95], [7.699, 6.574, 11.736], [8.28, 10.356, 7.68], [6.048, 0.87, 12.222], [6.818, 10.139, 8.363], [4.544, 0.043, 5.56], [4.999, 2.108, 12.03], [6.036, 4.063, 13.826], [5.565, 3.584, 12.385], [9.666, 9.263, 9.947], [5.759, 1.071, 6.113], [3.595, 9.379, 7.711], [5.087, 6.289, 11.983], [3.897, 4.95, 10.099], [9.48, 6.137, 7.333], [6.734, 5.508, 13.841], [8.721, 3.647, 7.684], [3.735, 7.748, 5.702], [1.766, 9.157, 9.994], [0.486, 8.895, 6.077], [0.411, 2.464, 10.663], [5.919, 2.496, 16.712], [1.92, 6.02, 6.881], [4.563, 8.34, 8.515], [8.454, 1.604, 11.234], [1.916, 9.595, 5.632], [3.357, 9.403, 12.07], [0.292, 7.362, 5.507], [4.145, 6.459, 10.697], [6.946, 1.874, 15.537], [8.717, 0.44, 6.208], [3.476, 9.358, 6.082], [0.119, 4.393, 5.925], [10.071, 3.192, 6.919], [9.667, 2.546, 11.739], [9.642, 1.796, 6.207], [0.574, 0.648, 8.707], [2.652, 6.94, 11.178], [3.826, 1.618, 13.017], [8.963, 4.061, 11.638], [8.234, 5.179, 7.821], [8.049, 9.829, 12.491], [5.866, 0.78, 7.71], [6.2, 5.75, 22.526], [9.275, 10.042, 16.05], [4.452, 6.863, 22.235], [6.136, 6.972, 18.357], [6.199, 4.376, 23.998], [4.638, 4.249, 19.946], [0.953, 3.086, 23.626], [6.187, 0.352, 20.312], [2.702, 4.377, 23.997], [6.394, 3.058, 19.795], [7.952, 8.336, 23.622], [2.382, 1.526, 18.039], [0.954, 9.591, 22.039], [2.508, 0.183, 14.971], [7.996, 4.362, 19.967], [1.696, 10.116, 18.16], [2.7, 5.75, 22.524], [2.701, 9.626, 23.998], [9.702, 0.503, 22.522], [9.701, 4.379, 23.999], [2.702, 1.936, 24.053], [6.202, 7.186, 24.051], [0.916, 9.583, 19.898], [0.953, 4.34, 22.042], [9.376, 6.756, 17.948], [9.612, 8.504, 19.116], [2.779, 5.242, 20.194], [2.648, 2.761, 16.424], [4.468, 0.214, 18.296], [7.95, 4.341, 22.043], [7.952, 3.086, 23.626], [6.512, 8.444, 19.706], [9.702, 1.938, 24.05], [2.701, 7.185, 24.048], [4.452, 1.614, 22.236], [9.702, 7.189, 24.05], [7.756, 5.621, 18.432], [4.262, 7.68, 19.153], [7.993, 0.564, 18.21], [7.95, 9.59, 22.038], [9.486, 3.25, 19.445], [4.176, 2.739, 18.594], [2.762, 0.046, 20.434], [1.675, 2.634, 19.416], [7.951, 6.865, 22.234], [0.747, 5.622, 18.337], [6.118, 5.596, 20.412], [4.218, 3.918, 16.638], [7.672, 7.883, 17.317], [4.784, 5.25, 18.203], [5.96, 1.532, 18.557], [6.201, 0.5, 22.525], [9.744, 0.22, 20.454], [9.604, 5.64, 20.442], [9.701, 9.629, 23.992], [0.953, 8.336, 23.622], [4.451, 9.588, 22.041], [0.953, 1.617, 22.235], [8.118, 9.702, 19.786], [0.648, 4.252, 19.854], [4.452, 4.338, 22.04], [6.202, 1.936, 24.052], [6.202, 9.627, 23.997], [4.452, 8.334, 23.624], [1.681, 7.81, 19.778], [7.951, 1.617, 22.234], [2.701, 0.5, 22.526], [2.567, 6.634, 18.582], [0.951, 6.866, 22.233], [4.529, 9.501, 19.906], [9.701, 5.751, 22.526], [4.452, 3.085, 23.624], [7.011, 2.881, 14.313], [2.271, 4.032, 12.882], [0.249, 1.275, 17.182], [3.23, 5.807, 16.328], [9.054, 5.727, 16.131], [9.396, 8.303, 11.788], [9.91, 6.594, 15.205], [6.432, 0.357, 15.281], [10.348, 2.218, 13.144], [5.151, 7.451, 16.522], [3.533, 7.799, 14.608], [7.499, 8.864, 15.244], [4.308, 10.0, 13.791], [3.685, 7.282, 15.997], [0.044, 7.54, 16.322], [4.788, 4.123, 14.838], [1.216, 5.689, 12.385], [9.094, 7.523, 14.29], [0.449, 5.842, 14.444], [1.068, 9.601, 16.091], [8.416, 2.061, 16.192], [1.898, 2.33, 13.99]]}, "notes_on_the_results": {"known_limit": "Where our DFT code holds a lanthanide's 4f shell in the core, it uses pslibrary's PAW files with an added f projector. That projector was set by agreement with VASP, so a repeat in VASP isn't wholly independent. "}, "run_times": ["melt and quench of 2 cells with the learned potential PET-MAD, 64 runs (166 atoms): 2,420 to 5,360 s each on 4 vCPUs (AMD EPYC, Intel Xeon).", "r²SCAN relaxation in our DFT code, 128 runs (166 atoms): 146 to 1,028 s each on 16 vCPUs (AMD EPYC, Intel Xeon).", "HSE06 single point in our DFT code, 4 runs (166 atoms): 544 to 955 s each on 16 vCPUs (AMD EPYC, Intel Xeon)."]}